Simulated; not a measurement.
{"formula": "Ti2O3", "space_group": "R-3c", "property": "sound speeds, the Debye temperature, and rough estimates of the thermal conductivity", "method": {"name": "Christoffel's equation for sound, starting from the crystal as relaxed in rev-vdW-DF2", "program": "VASP 6.6.1", "run_in": "rev-vdW-DF2", "by_quantity": ["Debye temperature, longitudinal speed of sound, transverse speed of sound: rev-vdW-DF2, from the elastic constants"], "in_general": "The elastic constants, from strained cells in the ground state's own method, give the speeds and the Debye temperature. Cahill's model gives the conductivity of a glass, and Slack's formula a rough one for the crystal, with no scattering calculated and the anharmonicity guessed from Poisson's ratio. In our test on 51 measured crystals, with r²SCAN's elastic constants, Slack's was typically off by a factor of 2.6, either way. The ground state's own program gives the stresses. Our own scripts fit the elastic constants to them, and apply the published formulas."}, "structure": {"cell": {"a": 5.08, "c": 13.894}, "sites": [["Ti", "12c", 0, 0, 0.1545], ["O", "18e", 0.3126, 0, 0.25]], "relaxed_in": "rev-vdW-DF2", "starting_structure": "a measured one from the Crystallography Open Database"}, "values": {"longitudinal_sound_speed_of_a_polycrystal_in_km/s": 8.61, "shear_sound_speed_of_a_polycrystal_in_km/s": 4.38, "Debye_mean_of_the_sound_speeds_in_km/s": 4.91, "highest_sound_speed_in_any_direction_in_km/s": 8.8, "lowest_sound_speed_in_any_direction_in_km/s": 4.15, "acoustic_impedance_of_a_polycrystal_in_MRayl": 39.7, "Debye_temperature_from_the_elastic_constants_in_K": 671, "least_lattice_thermal_conductivity_at_300_K_by_Cahill's_model_in_W/(m_K)": 1.47, "lattice_thermal_conductivity_at_300_K_by_Slack's_formula_in_W/(m_K)": null}, "notes_on_the_results": {"notes": ["Sound, from the elastic constants by VASP's rev-vdW-DF2: in a polycrystal 8.61 km/s lengthwise and 4.38 in shear, from a bulk modulus of 224 GPa, a shear modulus of 88.7 GPa and a density of 4.61 g/cm³. Its acoustic impedance is 39.7 MRayl.", "The three waves' speeds in km/s are 8.63, 4.65 and 4.27 along a; 8.27, 4.57 and 4.57 along c. Over all directions they range from 4.15 to 8.80.", "Debye temperature: 671 K, from a mean speed of 4.91 km/s, which is over the single crystal's directions and weights the slowest waves most.", "Cahill's model gives 1.47 W/(m K) at 300 K for the conductivity that its lattice would have as a glass, which is roughly the least that it could have.", "In rev-vdW-DF2 it is a metal, whose electrons carry and scatter heat, so Slack's estimate is left out."]}, "run_times": {"this_calculation": ["The learned potential PET-OMat, finite-difference Hessian to precondition DFT's relaxation, 4 runs (10 atoms): 10 to 13 s each on 4 vCPUs (Intel Xeon), summing to 47 s.", "VASP, rev-vdW-DF2 relaxation in a fixed cell for the elastic constants, 4 runs (10 atoms, 12×12×12 k-mesh): from 27 min to 38 min (both of those: 4 steps) on 16 vCPUs, summing to 2.1 h.", "Together these used 33 vCPU-hours."]}}